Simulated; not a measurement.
{"formula": "K3LaF7", "space_group": "Cm", "property": "Bader charges", "method": {"name": "r²SCAN, with Bader's analysis of the density", "program": "our DFT code", "known_error": "In our tests on over 100 crystals, our DFT code's and VASP's mean charges of an element differed by 0.01 e in the median, and by about 0.3 e at most, in perchlorates, where our DFT code's match a calculation with all the electrons."}, "notes": ["Sites are numbered by element in the order of the structure's list, and are given only where an element's atoms differ by 0.05 e or more.", "A Bader charge is not an oxidation state: in a salt it's usually smaller, and in an alloy it also counts how the atoms share the space.", "Our own script averages the atoms' charges, and gives any maximum of the density on a bond between two like atoms of a non-metal or metalloid to those atoms.", "Electrons between the atoms, as in an electride, count as an atom's unless the density has a maximum there.", "The remaining notes are on the crystal's structure and ground state.", "r²SCAN can give a metal moments that are too large, or that the real one lacks, and can choose the wrong order."], "caution": "The crystal's structure or ground state is in some doubt; see the notes after the results.", "structure": {"cell": {"a": 9.296, "b": 8.895, "c": 6.857, "beta": 132.21}, "sites": [["K", "2a", 0, 0, 0], ["K", "4b", 0.0089, 0.2728, 0.5643], ["La", "2a", 0.5617, 0, 0.1194], ["F", "2a", 0.3696, 0, 0.2221], ["F", "2a", 0.6738, 0, 0.902], ["F", "2a", 0.8814, 0, 0.5135], ["F", "4b", 0.1241, 0.2456, 0.295], ["F", "4b", 0.3763, 0.2072, 0.8141]], "relaxed_in": "r²SCAN", "starting_structure": "a calculated one from the Alexandria database"}, "values": {"mean_charges_e": {"K": 0.9, "La": 2.33, "F": -0.72}, "charges_of_unlike_sites_e": {"F1": -0.83, "F2": -0.83, "F3": -0.81, "F4": -0.63, "F5": -0.65}, "mean_basin_volumes_Å3": {"K": 19.6, "La": 19.0, "F": 17.4}}, "ground_state": {"method": "r²SCAN", "program": "our DFT code", "energy_above_hull_meV_per_atom": 89, "magnetic_order": "ferromagnetic", "kind_of_order_is_decided_in_this_method": false}, "notes_on_the_results": {"notes": ["The basins leave out 5% of the cell, where the density is under 0.001 electrons per bohr³.", "The remaining notes are on the crystal's structure and ground state.", "The magnetic order is undecided, since the lowest states are too close to rank with confidence.", "The crystal's carriers and moments are those of holes in its anions' p bands. A functional without exact exchange spreads such holes too far, and so can a hybrid on the same symmetric structure. A real crystal would probably trap them, on single anions or in bonds between two, and not be a magnetic metal."]}, "run_times": {"this_property": ["Our DFT code, r²SCAN single point with Bader charges (11 atoms, 432 k-points, spin-polarised): 51 s on 16 vCPUs (Intel Xeon)."]}}